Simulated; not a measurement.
{"formula": "Li3Mn2PuSe6", "space_group": "C2/m", "property": "magnetic ground state among collinear orders", "method": {"name": "r²SCAN", "program": "dft", "known_error": "On compounds of Ce, Yb and the actinides in our tests, it told rightly whether a magnet has a net moment or is an antiferromagnet in 29 of 41, and gave moments to 30 of 43 that have no magnetic order."}, "notes": ["The moments are spins alone, and a site's is that within a sphere whose radius is about 0.4 of its atom's shortest bond.", "A label such as Se1 counts that element's sites, in the structure's order.", "The values with spin–orbit coupling rest on a further run, with no atom moved and the spins started along c. All the others leave it out. A small change in an actinide's spin doesn't show that the coupling matters little.", "The polarisation is averaged over about 0.1 eV.", "A partly filled 5f shell has several states in r²SCAN, and a calculation can end in one that is up to 0.1 eV per atom above the lowest, with another gap and another ranking of the magnetic orders.", "The moments on plutonium are the spins alone, without the orbital moment, which opposes the spin and is usually as large or larger. The real moments on plutonium, and their order, may be quite different, or they may vanish. With five 5f electrons plutonium's real moment is about 1 μB at most, and with six it is zero, so a larger spin here doesn't mean a larger real moment.", "Without a U, r²SCAN can turn an insulating sulfide or selenide with moments into a metal, as r²SCAN did GaV₄S₈ in our tests, though most such metals had no gap in HSE06 either.", "r²SCAN can give a metal moments that are too large, or that the real one lacks, and can choose the wrong order."], "caution": "Some of these results are doubtful; see the notes after them.", "values": {"magnetic_order": "ferromagnetic", "kind_of_order_is_decided_in_this_method": true, "net_moment_μB_per_formula_unit": 13.0, "magnetisation_T": 0.61, "site_moments_μB": {"Mn": 4.16, "Pu": 4.42, "Se1": -0.09, "Se2": -0.08}, "spin_polarisation_at_fermi_level_percent": 100, "whole_band_gap_of_the_insulating_spin_eV": 2.16, "with_spin_orbit": {"sizes_of_spin_moments_μB": {"Mn": 4.17, "Pu": 4.16}, "net_spin_moment_μB_per_formula_unit": 12.86}, "without_it_on_the_same_k_points": {"sizes_of_spin_moments_μB": {"Mn": 4.16, "Pu": 4.42}, "net_spin_moment_μB_per_formula_unit": 13.0}, "list_of_orders": [{"order": "parallel spins", "energy_meV_per_magnetic_atom": 0}, {"order": "spins opposed in none of the Mn–Pu pairs at 3.79 Å, none of the Mn–Mn pairs at 3.87 Å, half at 6.77 Å and half at 6.80 Å", "energy_meV_per_magnetic_atom": 8.7}, {"order": "spins opposed in none of the Mn–Pu pairs at 3.79 Å, none of the Mn–Mn pairs at 3.87 Å, all at 6.77 Å and all at 6.80 Å", "energy_meV_per_magnetic_atom": 16.7}, {"order": "spins opposed in all of the Mn–Pu pairs at 3.79 Å, 2/3 of the Mn–Mn pairs at 3.87 Å, none at 6.77 Å and all at 6.80 Å", "energy_meV_per_magnetic_atom": 41}, {"order": "Mn opposed to Pu (spins opposed in all of the Mn–Pu pairs at 3.79 Å, none of the Mn–Mn pairs at 3.87 Å, none at 6.77 Å and none at 6.80 Å)", "energy_meV_per_magnetic_atom": 118}]}, "structure": {"cell": {"a": 6.784, "b": 11.454, "c": 6.804, "beta": 109.55}, "sites": [["Li", "2a", 0, 0, 0], ["Li", "4g", 0, 0.3354, 0], ["Mn", "4h", 0, 0.169, 0.5], ["Pu", "2d", 0, 0.5, 0.5], ["Se", "4i", 0.2228, 0, 0.7359], ["Se", "8j", 0.2488, 0.1767, 0.2556]], "relaxed_in": "r²SCAN", "starting_structure": "a calculated one from the Alexandria database"}, "ground_state": {"method": "r²SCAN", "program": "dft", "energy_above_hull_meV_per_atom": 12}, "notes_on_the_results": {"notes": ["By their coarse meshes of k-points, the list's energies can be several meV off.", "This is the lowest state found from 17 collinear starts. The list's distances and energies, per Mn or Pu atom, are from rougher runs with fewer k-points, on the structure relaxed from parallel spins. With the two compared states relaxed and with the full k-points, the best other state of short period (spins opposed in none of the Mn–Pu pairs at 3.79 Å, none of Mn–Mn at 3.87 Å, all at 6.77 Å and all at 6.80 Å) lies 15.4 meV per Mn or Pu atom higher. An order that turns over less often, as with two layers up and two down, or unevenly, as with one spin in four, lies closer to parallel spins, at +7.9 meV per Mn or Pu atom with the full k-points, but isn't counted as the best other state. The list leaves out further states, from +37 up.", "It is a half-metal, with its gap in the minority spin. r²SCAN puts the filled 5f levels of plutonium too high and the empty ones too low, which can close a gap, and then makes its magnetic order and spin polarisation unreliable."]}}